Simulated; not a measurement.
{"formula": "Fr2In2As2O", "space_group": "C2/m", "property": "electric field gradients and quadrupole couplings", "method": {"name": "r²SCAN+rVV10", "program": "dft", "known_error": "In our tests on 74 crystals, 83 quadrupole couplings of various elements lay typically 10% from the measured ones, and within 25% four times in five, though small ones can be far off."}, "notes": ["The gradients are for atoms at rest. Vzz is the tensor's principal value of largest size. A coupling is the size of eQVzz/h, for the isotope's tabulated quadrupole moment Q (Stone, IAEA, INDC(NDS)-0833, 2021).", "Spin–orbit coupling is left out, which can move the gradients at and beside In. In our tests it moved some heavy elements' by next to nothing, and Bi's in Bi₂Se₃ by over half.", "We haven't compared a gradient at Fr with measurement, so the known error doesn't cover it.", "The remaining notes are on the crystal's structure and ground state.", "Nearly all the compounds of Fr from which the hull is built are copies of like elements' compounds, so a missing competing phase is likelier than usual.", "The gap of an oxide of Zn, Cd, In or tetravalent Sn in r²SCAN+rVV10 is often half the real one."], "caution": "Some of these results are doubtful; see the notes after them.", "values": {"sites": {"Fr": {"Vzz_1e21_V_per_m2": -9.94, "asymmetry": 0.2}, "In": {"Vzz_1e21_V_per_m2": -2.47, "asymmetry": 0.97, "isotope": "115In", "quadrupole_coupling_size_MHz": 46.0, "highest_NQR_line_MHz": 7.05}, "As": {"Vzz_1e21_V_per_m2": 6.13, "asymmetry": 0.94, "Vzz_axis": "along b", "isotope": "75As", "quadrupole_coupling_size_MHz": 46.1, "highest_NQR_line_MHz": 26.2}, "O": {"Vzz_1e21_V_per_m2": 11.1, "asymmetry": 0.11, "isotope": "17O", "quadrupole_coupling_size_MHz": 6.87, "highest_NQR_line_MHz": 2.06}}}, "structure": {"cell": {"a": 13.216, "b": 4.348, "c": 8.643, "beta": 121.44}, "sites": [["Fr", "4i", 0.4389, 0, 0.6759], ["In", "4i", 0.1747, 0, 0.0605], ["As", "4i", 0.198, 0, 0.7635], ["O", "2a", 0, 0, 0]], "relaxed_in": "r²SCAN+rVV10", "starting_structure": "a guess, made by putting other elements into another crystal's structure, with its cell estimated from like compounds, by learned potentials and a fit to DFT's volumes"}, "ground_state": {"method": "r²SCAN+rVV10", "program": "dft", "energy_above_hull_meV_per_atom": 0, "magnetic_order": "none"}, "notes_on_the_results": {"notes": ["By Löwdin's projections, As's p orbital along the axis of Vzz holds 1.24 electrons, and the two across it 1.40 each on average. These counts move charge from anions to cations, so they compare only between sites with like neighbours, and to about 0.03 electron. In our tests an imbalance of under 0.2 electron followed the gradient poorly.", "Where the asymmetry is near 1, Vzz's sign and axis say little."]}, "run_times": {"this_property": ["r²SCAN+rVV10 single point with electric field gradients (7 atoms, 200 k-points): 22 s on 4 vCPUs (Intel Xeon).", "r²SCAN+rVV10 single point (7 atoms, 200 k-points): 57 s on 4 vCPUs (Intel Xeon).", "Together these used 5.3 vCPU-minutes."]}}